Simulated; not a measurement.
{"formula": "K9Sm3Si12O32F2", "space_group": "P-1", "property": "elastic stiffness", "method": {"name": "r²SCAN, from the stresses under strains of about 1% with the atoms relaxed, at 0 K", "program": "our DFT code", "known_error": "In our tests of r²SCAN on semiconductors and insulators without moments, the bulk modulus was typically 6% from the measured one (167 crystals), and the shear modulus 4%, mostly too high (57)."}, "notes": ["The constants are the independent ones, in Voigt's notation, with x along a and y in the plane of a and b.", "The first three moduli are a polycrystal's, as Hill's means of Reuss's and Voigt's bounds, and they give the sound speeds and the Debye temperature. The hydrostatic bulk modulus is a single crystal's, in the limit of zero pressure. The minimum conductivity is Cahill's estimate of what vibrations alone would carry in the same solid fully disordered, at high temperature, and isn't the crystal's.", "An elastically stable crystal can still have unstable vibrations.", "With 4f held in the core, any softening from those electrons' order or their response to a strain is left out. In our tests on 19 such crystals of trivalent lanthanides, eight of them elements, the bulk modulus was typically 4% from the measured one.", "The remaining notes are on the crystal's structure and ground state.", "Sm is calculated as trivalent, with its 4f electrons held in the core, so their moment and levels are left out. Its PAW file is pslibrary's, regenerated with an added f projector that was set by agreement with VASP.", "Sm's empty 4f level may really lie below the conduction band, and narrow the gap.", "The gap in r²SCAN is usually too narrow, unless a real 4f level lies inside it."], "structure": {"cell": {"a": 6.918, "b": 11.401, "c": 11.496, "alpha": 87.44, "beta": 89.57, "gamma": 80.16}, "sites": [["K", "1a", 0, 0, 0], ["K", "2i", 0.2302, 0.385, 0.9816], ["K", "2i", 0.3294, 0.1518, 0.7862], ["K", "2i", 0.3298, 0.1924, 0.2205], ["K", "2i", 0.4854, 0.6698, 0.488], ["Sm", "1f", 0.5, 0, 0.5], ["Sm", "2i", 0.0153, 0.5153, 0.665], ["Si", "2i", 0.0519, 0.2326, 0.5115], ["Si", "2i", 0.1566, 0.9109, 0.3029], ["Si", "2i", 0.1622, 0.8604, 0.6902], ["Si", "2i", 0.188, 0.6958, 0.1617], ["Si", "2i", 0.2181, 0.6645, 0.8844], ["Si", "2i", 0.4807, 0.4827, 0.2582], ["O", "2i", 0.0027, 0.3488, 0.788], ["O", "2i", 0.0105, 0.7876, 0.6257], ["O", "2i", 0.0273, 0.3752, 0.5185], ["O", "2i", 0.0419, 0.9914, 0.7242], ["O", "2i", 0.0449, 0.6003, 0.8454], ["O", "2i", 0.116, 0.8171, 0.4073], ["O", "2i", 0.1881, 0.8373, 0.1827], ["O", "2i", 0.2115, 0.6852, 0.0224], ["O", "2i", 0.217, 0.7947, 0.8185], ["O", "2i", 0.2662, 0.1632, 0.5425], ["O", "2i", 0.3116, 0.4163, 0.3096], ["O", "2i", 0.3447, 0.5159, 0.6518], ["O", "2i", 0.3434, 0.9684, 0.3287], ["O", "2i", 0.3548, 0.8702, 0.6186], ["O", "2i", 0.394, 0.6239, 0.2191], ["O", "2i", 0.435, 0.582, 0.8635], ["F", "2i", 0.2459, 0.1576, 0.004]], "relaxed_in": "r²SCAN", "starting_structure": "a measured one from the Crystallography Open Database"}, "values": {"bulk_modulus_GPa": 55.8, "shear_modulus_GPa": 32.0, "young_modulus_GPa": 80.5, "poisson_ratio": 0.26, "elastically_stable": true, "elastic_constants_GPa": {"C11": 101, "C12": 30.3, "C13": 29.2, "C22": 106, "C23": 42.3, "C33": 100, "C44": 44.1, "C55": 23.1, "C66": 31.4, "C14": 3.1, "C15": -1.0, "C16": 2.1, "C24": 11.5, "C25": 1.6, "C26": -6.5, "C34": 8.9, "C35": -8.1, "C36": 1.9, "C45": 1.5, "C46": -2.8, "C56": 1.7}, "density_g_per_cm3": 3.14, "hydrostatic_bulk_modulus_GPa": 54.9, "bulk_modulus_bounds_GPa": [54.9, 56.7], "shear_modulus_bounds_GPa": [30.5, 33.4], "universal_anisotropy_index": 0.5, "bulk_over_shear_modulus": 1.75, "young_moduli_along_x_y_z_GPa": [88.0, 81.0, 75.8], "linear_compressibilities_along_x_y_z_per_TPa": [6.65, 5.31, 6.28], "longitudinal_sound_speed_km_per_s": 5.59, "transverse_sound_speed_km_per_s": 3.19, "mean_sound_speed_km_per_s": 3.54, "debye_temperature_K": 424, "minimum_lattice_thermal_conductivity_W_per_m_K": 1.1}, "ground_state": {"method": "r²SCAN", "program": "our DFT code", "energy_above_hull_meV_per_atom": 0, "magnetic_order_without_4f_moments": "none"}, "run_times": {"this_property": ["Our DFT code, r²SCAN relaxation in a fixed cell for the elastic constants, 13 runs (58 atoms, 24 k-points): from 25 s (3 steps) to 1.7 min (6 steps) on 16 vCPUs, summing to 12 min."]}}